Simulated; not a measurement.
{"formula": "CoCO3", "space_group": "R-3c", "property": "relaxed structure and ground state", "method": {"name": "optB86b-vdW", "program": "VASP 6.6.1", "in_general": "The crystal is relaxed with density functional theory in VASP, a plane-wave PAW code, using optB86b-vdW, a nonlocal van der Waals functional, with spin. DFT starts from a learned potential's guess (PET-MAD or PET-OMat) where that lies near the starting structure, and from the starting structure too where the guess goes far. A few collinear magnetic orders are tried wherever a moment survives, and the relaxation keeps the starting symmetry unless such an order lowers it. All this is at 0 K, for perfectly ordered crystals, without zero-point energy, spin–orbit coupling or a Hubbard U. VASP gives the energies, forces and stresses, and our own optimiser moves the atoms and the cell, with the stress corrected for the finite cutoff.", "caveats": ["This functional's exchange is a GGA's, which makes a magnetic insulator's gap far too narrow, or closes it. In our test rev-vdW-DF2 gave NiCl₂ 1.0 eV, where HSE06 gave 4.2."]}, "notes": ["This functional's exchange is a GGA's, which makes a magnetic insulator's gap far too narrow, or closes it. In our test rev-vdW-DF2 gave NiCl₂ 1.0 eV, where HSE06 gave 4.2."], "structure": {"cell": {"a": 4.658, "c": 14.723}, "sites": [["Co", "6b", 0, 0, 0], ["C", "6a", 0, 0, 0.25], ["O", "18e", 0.2783, 0, 0.25]], "relaxed_in": "optB86b-vdW", "starting_structure": "a measured one from the Crystallography Open Database", "before_relaxation": {"space_group": "R-3c", "cell": {"a": 4.662, "c": 14.963}, "sites": [["Co", "6b", 0, 0, 0], ["C", "6a", 0, 0, 0.25], ["O", "18e", 0.2766, 0, 0.25]]}}, "values": {"volume_Å3_per_atom": 9.22, "density_g_per_cm3": 4.28, "formation_energy_eV_per_atom": -1.199, "band_gap_eV": 0.32, "least_direct_gap_eV": 0.46, "magnetic_order": "antiferromagnetic", "net_spin_moment_μB_per_formula_unit": 0.0, "largest_atomic_spin_moment_μB": 2.46}, "measured": ["Measured at an unlisted temperature: a = 4.662 Å and c = 14.963 Å (Pertlik, Acta Crystallographica C, 1986; COD 9007713). The relaxed volume is 1.8% smaller. In the measured cell, the relaxed fractional coordinates put every atom within 0.01 Å of its measured place."], "notes_on_the_results": {"notes": ["Relaxed CoCO₃: space group R-3c, 10 atoms in the primitive cell, 9.22 Å³ per atom, 4.28 g/cm³", "Neighbours: Co has 6 O at 2.09 Å [CoO₆ octahedron]. C has 3 O at 1.30 Å. O has 1 C at 1.30 Å and 2 Co at 2.09 Å. The shortest Co–Co distance is 3.64 Å.", "Formation energy: −1.199 eV per atom, from ferromagnetic hcp Co (space group P6_3/mmc), graphite (space group P6_3/mmc) and O₂ molecules.", "Magnetism: antiferromagnetic, with no net moment. Spins are opposed in all of the Co–Co pairs at 3.64 Å and in none at 4.66 Å. The spins form alternating (001) layers, 2.5 Å apart. The moments within atomic spheres, whose radii are about 0.4 of each atom's shortest bond and so grow with it, are Co ±2.46 μB.", "This is the lowest state found from seven collinear starts. On the structure relaxed from parallel spins, rougher runs with fewer k-points give the states these energies in meV per Co, by the share of Co–Co pairs that are opposed: this order (all at 3.64 Å and none at 4.66 Å), −17.9; 1/3 at 3.64 Å and 2/3 at 4.66 Å, −15.6; half at 3.64 Å and 2/3 at 4.66 Å, −12.5; 2/3 at 3.64 Å and 2/3 at 4.66 Å, −12.1; parallel, 0. With the full k-points, and relaxed only where that promised a gain, this state lies 17.9 meV per Co below parallel spins. Relaxing this order promised next to no gain, so its structure is the one to which the parallel start relaxed. The list leaves out further states, from −10.3 up.", "Band gap (optB86b-vdW): 0.32 eV, indirect, from a point near k = (0.11, 0.31, 0.76) to the zone-boundary point k = (0, 0, 1.5). The least direct gap is 0.46 eV, at the zone-boundary point k = (0, 0, 1.5). Here k is in the reciprocal axes of the conventional cell."]}, "run_times": {"this_calculation": ["VASP, optB86b-vdW single point, 9 runs (10 atoms): from 41 s (108 k-points, spin-polarised, light settings) to 1.9 min (256 k-points, spin-polarised) on 16 vCPUs, summing to 11 min.", "VASP, optB86b-vdW single point, 5 runs (20 atoms, spin-polarised, light settings): from 51 s (50 k-points) to 1.7 min (64 k-points) on 32 vCPUs, summing to 6.9 min.", "The learned potential PET-OMat, finite-difference Hessian to precondition DFT's relaxation (10 atoms): 7 s on 4 vCPUs (AMD EPYC).", "VASP, optB86b-vdW relaxation (10 atoms, 100 k-points, spin-polarised, 4 steps): 2.9 min on 16 vCPUs (AMD EPYC).", "VASP, optB86b-vdW single point with band energies (10 atoms, 245 k-points, bands at 314 k-points, spin-polarised): 4.8 min on 16 vCPUs (Intel Xeon).", "Together these used 8.6 vCPU-hours."]}}